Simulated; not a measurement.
{"formula": "MnFeIrGe", "space_group": "Pmn2_1", "property": "relaxed structure and formation energy", "method": {"name": "r²SCAN", "program": "dft", "known_error": "On magnetic metals in our tests, it missed measured formation enthalpies by 0.08 eV per atom and volumes by 2% on average. Its competing phases and elements may have used any of our builds. Put on one zero, their energies agreed within 0.13 meV per atom in nine of ten, but about one magnetic run in fifty ended in another state."}, "notes": ["A learned potential took the relaxation's first steps, and DFT finished it. No distortion of lower symmetry was looked for, except any that an order of spins or orbitals brings, so the crystal may be unstable against one.", "The values with spin–orbit coupling rest on a further run, with no atom moved and the spins started along c. All the others leave it out.", "The hull is built from a list of measured and predicted phases of these elements, in the same method. Most of those were relaxed by a learned potential and then loosely by DFT, which in a few left the potential's cell as it was.", "In our tests the cohesive energies of 22 transition metals missed by 0.4 eV per atom on average, and a compound carries its elements' errors in proportion.", "The states at the Fermi level are averaged over about 0.1 eV.", "Our list of phases has no other structure of this formula, so none was compared.", "r²SCAN puts the magnetic metals Cr, Fe and Co too low in energy beside many of their compounds, so one that has been made can seem unstable, most of all where that element is among its competing phases. In our tests, the formation energies of CoSb, Co₂P, Zr₂Co, HfCo₂, FeGe, FeSi and Cr₃Si lay about 0.1 to 0.2 eV per atom above measured ones, but those of Pt's alloys with Cr or Fe (CrPt₃, FePt, FePt₃ and Fe₃Pt) lay about as far below.", "r²SCAN can give a metal moments that are too large, or that the real one lacks, and can choose the wrong order."], "values": {"formation_energy_eV_per_atom": -0.193, "energy_above_hull_meV_per_atom": 128, "cohesive_energy_eV_per_atom": 4.92, "band_gap_eV": 0.0, "states_at_fermi_level_per_eV_per_atom": 0.5, "unenhanced_sommerfeld_coefficient_mJ_per_K2_per_mol_of_atoms": 1.19, "density_g_per_cm3": 11.76, "volume_Å3_per_atom": 13.26, "magnetic_order": "antiferromagnetic", "kind_of_order_is_decided_in_this_method": true, "net_moment_μB_per_formula_unit": 0.0, "formation_energy_with_spin_orbit_eV_per_atom": -0.186, "band_gap_with_spin_orbit_eV": 0.0, "states_at_fermi_level_with_spin_orbit_per_eV_per_atom": 0.51, "dimensions_of_bonding": 3, "is_polar": true, "nearest_neighbours_Å": {"Fe–Ge": 2.56, "Ir–Ge": 2.56, "Mn–Ir": 2.58}, "neighbours": {"Mn": "4 Ir (3 at 2.58 and 1 at 2.61 Å), 4 Fe (1 at 2.58 and 3 at 2.59 Å) and 4 Ge (2 at 2.87 and 2 at 2.96 Å)", "Fe": "4 Ge (3 at 2.56 and 1 at 2.65 Å), 4 Mn (1 at 2.58 and 3 at 2.59 Å) and 4 Ir (2 at 2.84 and 2 at 2.98 Å)", "Ir": "4 Ge (1 at 2.56, 2 at 2.58 and 1 at 2.63 Å), 4 Mn (3 at 2.58 and 1 at 2.61 Å) and 4 Fe (2 at 2.84 and 2 at 2.98 Å)", "Ge": "4 Ir (1 at 2.56, 2 at 2.58 and 1 at 2.63 Å), 4 Fe (3 at 2.56 and 1 at 2.65 Å) and 4 Mn (2 at 2.87 and 2 at 2.96 Å)"}, "lowest_mixture_of_other_formulas": [{"formula": "MnIrGe", "space_group": "Ima2", "share_of_atoms": 0.667, "formation_energy_eV_per_atom": -0.421, "structure_is_by_analogy": true}, {"formula": "Fe9Ge", "space_group": "C2/m", "share_of_atoms": 0.278, "formation_energy_eV_per_atom": -0.05, "structure_is_by_analogy": true}, {"formula": "MnIr", "space_group": "P4/mmm", "share_of_atoms": 0.056, "formation_energy_eV_per_atom": -0.471, "structure_is_by_analogy": true}], "energy_above_that_mixture_meV_per_atom": 128}, "structure": {"cell": {"a": 4.093, "b": 4.14, "c": 6.26}, "sites": [["Mn", "2a", 0, 0.2349, 0], ["Fe", "2a", 0, 0.7364, 0.2471], ["Ir", "2a", 0, 0.7392, 0.7504], ["Ge", "2a", 0, 0.2498, 0.5005]], "relaxed_in": "r²SCAN", "before_relaxation": {"source": "a calculated one from the Open Quantum Materials Database", "space_group": "F-43m", "cell": {"a": 5.918}, "sites": [["Mn", "4a", 0, 0, 0], ["Fe", "4c", 0.25, 0.25, 0.25], ["Ir", "4d", 0.75, 0.75, 0.75], ["Ge", "4b", 0.5, 0.5, 0.5]]}}, "notes_on_the_results": {"notes": ["The crystal's relaxation began in space group F-43m with 4 atoms in the primitive cell, and didn't keep that symmetry.", "The formation energy is relative to antiferromagnetic δ-Mn (lower in r²SCAN than its usual form), ferromagnetic bcc Fe, fcc Ir and diamond Ge."]}, "run_times": {"relaxation_and_ground_state": ["The learned potential PET-OMat, first guess at the structure, which DFT may not use (4 atoms): 6 s on 4 vCPUs (Intel Xeon).", "r²SCAN single point, 10 runs (spin-polarised): from 7 s (4 atoms, 6×6×6 k-mesh) to 28 s (16 atoms, 256 k-points, light settings) on 4 vCPUs (AMD EPYC), summing to 2.4 min.", "r²SCAN single point, 12 runs (spin-polarised): from 12 s (16 atoms, 256 k-points, light settings) to 70 s (16 atoms, 1,024 k-points) on 16 vCPUs (AMD EPYC), summing to 5.7 min.", "r²SCAN relaxation (4 atoms, 9×9×9 k-mesh, spin-polarised, 6 steps): 13 s on 4 vCPUs (AMD EPYC).", "r²SCAN relaxation, 6 runs (spin-polarised): from 13 s (8 atoms, 392 k-points, 5 steps) to 87 s (16 atoms, 200 k-points, 9 steps) on 16 vCPUs (AMD EPYC), summing to 3.2 min.", "r²SCAN single point, 3 runs (4 atoms, spin-polarised, light settings): from 12 s (9×9×9 k-mesh) to 16 s (1,024 k-points) on 4 vCPUs (AMD EPYC), summing to 42 s.", "r²SCAN single point with band energies (16 atoms, 1,024 k-points, bands at 197 k-points, spin-polarised): 2.3 min on 16 vCPUs (AMD EPYC).", "r²SCAN single point with density of states (16 atoms, 108 k-points, 864-point k-mesh for the density of states, spin-polarised): 43 s on 16 vCPUs (AMD EPYC).", "r²SCAN+SOC single point with density of states (16 atoms, 108 k-points, 864-point k-mesh for the density of states): 90 s on 16 vCPUs (AMD EPYC).", "Together these used 3.8 vCPU-hours."]}}